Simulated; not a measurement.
{"formula": "RbCe2Br8", "space_group": "P-1", "property": "band gap", "method": {"name": "HSE06, without phonons or spin–orbit coupling", "program": "dft", "known_error": "We have no test on such magnets, and in our tests on 44 magnetic insulators of 3d metals HSE06 missed the measured gap by 0.7 eV on average."}, "notes": ["The least direct gap is taken within one spin.", "Coordinates of k are in the reciprocal axes of the conventional cell.", "The remaining notes are on the crystal's structure and ground state.", "An order of f orbitals can distort a crystal far more here than it really does.", "r²SCAN+U can choose the wrong magnetic order, or give one to a crystal that really has none."], "caution": "The crystal's structure or ground state is in some doubt; see the notes after the results.", "values": {"band_gap_eV": 0.31, "gap_type": "indirect, but nearly direct", "valence_top_at": "zone-boundary point k = (0.5, 0.5, 0)", "conduction_bottom_at": "zone-boundary point k = (0.5, 0.5, 0.5)", "least_direct_gap_eV": 0.33, "least_direct_gap_at": "zone-boundary point k = (0.5, 0.5, 0)", "sizes_of_the_largest_moments_within_atomic_spheres_μB": {"Ce": 0.64}}, "structure": {"cell": {"a": 7.177, "b": 7.236, "c": 8.705, "alpha": 82.14, "beta": 73.81, "gamma": 77.93}, "sites": [["Rb", "1a", 0, 0, 0], ["Ce", "2i", 0.3209, 0.3078, 0.4424], ["Br", "2i", 0.0767, 0.6572, 0.3332], ["Br", "2i", 0.2762, 0.928, 0.6045], ["Br", "2i", 0.3172, 0.1752, 0.1629], ["Br", "2i", 0.4009, 0.4308, 0.7186]], "relaxed_in": "r²SCAN+U (U = 1 eV on Ce)", "starting_structure": "a guess, made by putting other elements into another crystal's structure, and relaxing or resizing it with learned potentials"}, "ground_state": {"method": "r²SCAN+U", "program": "dft", "energy_above_hull_meV_per_atom": 49, "band_gap_eV": 0.0, "magnetic_order": "ferromagnetic", "kind_of_order_is_decided_in_this_method": false}, "notes_on_the_results": {"notes": ["Both edges belong to the majority spin.", "The remaining notes are on the crystal's structure and ground state.", "The crystal's relaxation moved far from the starting structure.", "The crystal's relaxation began in space group C2/m with 11 atoms in the primitive cell, and didn't keep that symmetry.", "The magnetic order is undecided, since the lowest states are too close to rank with confidence.", "An earlier run with moments ended about 12 meV per atom below the ground state that is given, in a state of the electrons that the final runs didn't find again. So the crystal's energy is probably too high by about that, and the differences between its magnetic orders are in doubt.", "The ground state's Fermi level lies less than 0.1 eV above a gap of about 0.5 eV, with 1 electron between them for every 11 atoms, and less than 0.1 eV below a gap of about 1.0 eV, with 1 hole between them for every 11 atoms.", "The crystal comes out as a metal with its U, which suits insulators: a U favours moments, and an order of charges or orbitals that would open a gap can be missed."]}, "run_times": {"this_property": ["HSE06 single point with band energies, 3 runs (11 atoms, 45 k-points, spin-polarised): from 14 min to 33 min (both of those: bands at 10 k-points) on 32 vCPUs (Intel Xeon), summing to 74 min.", "PBEsol+U single point, 2 runs (11 atoms, 8 k-points, spin-polarised): 26 s to 2.9 min each on 4 vCPUs (Intel Xeon).", "PBEsol+U search for the lowest filling of the orbitals (11 atoms, 8 k-points, spin-polarised, light settings): 33 s on 4 vCPUs (Intel Xeon).", "Together these used 40 vCPU-hours."]}}